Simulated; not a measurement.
{"formula": "YZnInS3", "space_group": "Cmcm", "property": "electric field gradients and quadrupole couplings", "method": {"name": "r²SCAN", "program": "dft", "known_error": "In our tests on 74 crystals, 83 quadrupole couplings of various elements lay typically 10% from the measured ones, and within 25% four times in five, though small ones can be far off."}, "notes": ["The gradients are for atoms at rest. Vzz is the tensor's principal value of largest size. A coupling is the size of eQVzz/h, for the isotope's tabulated quadrupole moment Q (Stone, IAEA, INDC(NDS)-0833, 2021). A site's number counts its element's sites in the structure's order.", "Spin–orbit coupling is left out, which can move the gradients at and beside In. In our tests it moved some heavy elements' by next to nothing, and Bi's in Bi₂Se₃ by over half.", "The remaining notes are on the crystal's structure and ground state.", "The gap in r²SCAN is typically 20 to 30% too narrow, by our tests."], "caution": "Some of these results are doubtful; see the notes after them.", "structure": {"cell": {"a": 3.947, "b": 14.125, "c": 10.552}, "sites": [["Y", "4a", 0, 0, 0], ["Zn", "4c", 0, 0.4625, 0.25], ["In", "4c", 0, 0.7491, 0.25], ["S", "4c", 0, 0.0611, 0.25], ["S", "8f", 0, 0.3751, 0.0658]], "relaxed_in": "r²SCAN", "starting_structure": "a calculated one from the Open Quantum Materials Database"}, "values": {"sites": {"Y": {"Vzz_1e21_V_per_m2": 4.28, "asymmetry": 0.28}, "Zn": {"Vzz_1e21_V_per_m2": -3.88, "asymmetry": 0.09, "isotope": "67Zn", "quadrupole_coupling_size_MHz": 11.4, "highest_NQR_line_MHz": 3.43}, "In": {"Vzz_1e21_V_per_m2": 1.28, "asymmetry": 0.1, "Vzz_axis": "along c", "isotope": "115In", "quadrupole_coupling_size_MHz": 24.0, "highest_NQR_line_MHz": 3.99}, "S1": {"Vzz_1e21_V_per_m2": 5.28, "asymmetry": 0.83, "isotope": "33S", "quadrupole_coupling_size_MHz": 8.87, "highest_NQR_line_MHz": 4.92}, "S2": {"Vzz_1e21_V_per_m2": 5.96, "asymmetry": 0.24, "isotope": "33S", "quadrupole_coupling_size_MHz": 10.0, "highest_NQR_line_MHz": 5.04}}}, "ground_state": {"method": "r²SCAN", "program": "dft", "energy_above_hull_meV_per_atom": 96, "magnetic_order": "none"}, "notes_on_the_results": {"notes": ["By Löwdin's projections, In's p orbital along the axis of Vzz holds 0.25 electrons, and the two across it 0.30 each on average. These counts move charge from anions to cations, so they compare only between sites with like neighbours, and to about 0.03 electron. In our tests an imbalance of under 0.2 electron followed the gradient poorly.", "Where the asymmetry is near 1, Vzz's sign and axis say little."]}, "run_times": {"this_property": ["r²SCAN single point with electric field gradients (12 atoms, 144 k-points): 11 s on 4 vCPUs (AMD EPYC).", "r²SCAN single point (12 atoms, 144 k-points): 19 s on 4 vCPUs (AMD EPYC).", "Together these used 2.0 vCPU-minutes."]}}